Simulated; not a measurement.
{"formula": "AlRhF6", "space_group": "R-3", "property": "Bader charges", "method": {"name": "r²SCAN, with Bader's analysis of the density", "program": "our DFT code", "known_error": "In our tests on over 100 crystals, our DFT code's and VASP's mean charges of an element differed by 0.01 e in the median, and by about 0.3 e at most, in perchlorates, where our DFT code's match a calculation with all the electrons."}, "notes": ["A Bader charge is not an oxidation state: in a salt it's usually smaller, and in an alloy it also counts how the atoms share the space.", "Our own script averages the atoms' charges, and gives any maximum of the density on a bond between two like atoms of a non-metal or metalloid to those atoms.", "The remaining notes are on the crystal's structure and ground state.", "In our tests on compounds of Rh, Ir, Pd, Pt or Au with oxygen or a halogen, the gap in r²SCAN was typically 30 to 50% narrower than HSE06's, which may itself be too wide."], "structure": {"cell": {"a": 4.847, "c": 13.091}, "sites": [["Al", "3a", 0, 0, 0], ["Rh", "3b", 0, 0, 0.5], ["F", "18f", 0.0182, 0.3725, 0.7459]], "relaxed_in": "r²SCAN", "starting_structure": "a calculated one from the Alexandria database"}, "values": {"mean_charges_e": {"Al": 2.65, "Rh": 1.77, "F": -0.74}, "mean_basin_volumes_Å3": {"Al": 3.0, "Rh": 11.7, "F": 12.3}}, "ground_state": {"method": "r²SCAN", "program": "our DFT code", "energy_above_hull_meV_per_atom": 40, "magnetic_order": "none"}, "run_times": {"this_property": ["Our DFT code, r²SCAN single point with Bader charges (8 atoms, 432 k-points): 7 s on 4 vCPUs (AMD EPYC)."]}}